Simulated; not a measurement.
{"material": "amorphous SiO₂/largely crystalline HfO₂ with an oxide layer of Ga", "family": "dipole layers between amorphous silica and largely crystalline hafnia", "design": {"dopant": "Ga", "codopant": null, "share": 50}, "added_cations_1e14_per_cm2": {"Ga": 7.26}, "method": "Learned potentials made this structure. NEP89 quenched the two films, and PET-MAD relaxed them, and then, with every mass set to 25 u, melted the middle of the stack at 5000 K, held it at 3200 K for 4.5 ps, cooled it to 1400 K in 9 ps and then to 100 K, and relaxed it. r²SCAN at 500 eV (PAW, Γ point, dipole correction) then relaxed it for up to 12 steps, towards 0.12 eV/Å. Atoms tagged 0 stayed where the potentials put them, and those tagged 2 moved as one body. The undoped stacks' and crystalline oxides' values were calculated beforehand in the DFT code, with the same PAW files. A threshold shift is the vacuum step of a blank, which is the same stack with a layer of HfO₂, less this stack's.", "check_against_measurements": "This method missed its check: for six elements, differences between mean shifts were 0.32 V off, where 0.25 was allowed and predicting no change gives 0.44. That supports a large change's direction, and not its size. The other quantities are unchecked. No measured shift was compared for Ga.", "limits": "There is no silicon channel, gate metal or fixed charge, and the layer was put at the interface by hand. The potentials have no explicit long-range electrostatics. PET-MAD's energies favour large dipoles more than r²SCAN's do, so it probably exaggerates differences between layers. The slab's free faces can set its gap. The melt's height is fixed by an assumed volume for each oxide, which the added thickness mostly repeats.", "note": "This is one small glass. Its step scatters from glass to glass by 0.6 to 1.2 V, depending on the layer, so only the mean of many is a prediction. A state's shares are as the DFT code divides it among the atoms, and another division would give other shares.", "zero_of_the_shifts": "The blank only adds HfO₂ to HfO₂, which should shift nothing, yet its vacuum step lies 0.26 ± 0.05 V from that of the stack with no layer, for an unknown cause. So the zero of these shifts is unsure by about that much, and those from the blank were mostly more negative than the measured ones.", "threshold_shift_of_all_cells_V": {"mean": 0.137, "standard_error": 0.067, "cells": 128, "mean_from_the_stack_with_no_layer": 0.402}, "r2SCAN": {"vacuum_step_hafnia_less_silica_eV": -2.282, "slab_gap_eV": 3.935, "highest_filled_state_shares": {"O": 0.94, "Si": 0.0, "Hf": 0.06, "Ga": 0.01}, "lowest_empty_state_shares": {"O": 0.41, "Si": 0.0, "Hf": 0.58, "Ga": 0.0}, "threshold_shift_V": 0.789, "largest_force_left_eV_per_angstrom": 0.195, "dopants": {"Ga": {"effective_coordination_number": 4.08, "oxygen_bond_angstrom": 1.857, "share_of_its_oxygens_on_Si": 0.4, "share_of_its_oxygens_on_Hf": 0.56}}, "Si_O_Si_bridges": 41, "oxygens_on_one_Si": 15, "O_O_bonds": 0}, "HSE06_on_that_structure": {"vacuum_step_hafnia_less_silica_eV": -2.432, "slab_gap_eV": 4.973}, "structure_from_the_learned_potentials": {"cell_angstrom": [10.5, 10.5, 28.0], "elements": "O Si Si O O Si Si O O Si O O Si O O O O O Si O O O O O O O O O Si O O Si O O O Si Si O O O Si O O O Si O O Si O O Si Si Si O Si O O O O Si O O Si Si Si O Si Si O O O O Hf Hf O Hf Hf O O O Hf Hf O O O O O O O O O O Hf O O O Hf Hf Hf O O O O O O Hf O Hf O O O O O O O O O Hf Hf Hf O O O Hf O O O Hf O O Hf Hf Hf O O Hf O O Hf O O Hf O Hf O O O Ga O Ga O O Ga O Ga O Ga O Ga Ga O Ga O O", "tags": "10001011111010010011000010101010111011110000100001011100011010100010011012111211221212221212222112122111222112121122222121111112121121222211112211111111111111111111", "positions_angstrom": [[0.2, 10.388, 10.02], [2.773, 7.508, 5.952], [5.548, 6.995, 6.756], [3.584, 1.217, 7.697], [2.894, 1.288, 10.57], [3.217, 6.475, 8.462], [10.02, 5.415, 10.503], [6.296, 6.401, 12.357], [4.765, 10.341, 9.565], [6.095, 10.246, 10.482], [8.578, 2.331, 9.096], [2.497, 7.604, 7.552], [2.716, 1.221, 12.203], [8.548, 8.969, 5.794], [0.393, 4.509, 6.531], [2.666, 8.31, 14.773], [6.854, 7.806, 7.268], [10.115, 5.268, 8.894], [3.962, 1.221, 9.308], [3.721, 6.274, 12.595], [9.142, 8.653, 8.364], [6.147, 5.694, 5.995], [2.276, 0.732, 5.565], [8.913, 0.657, 7.331], [2.54, 2.591, 13.062], [10.33, 0.14, 5.187], [7.722, 9.834, 17.468], [8.212, 4.478, 7.238], [0.591, 9.84, 11.535], [4.796, 1.503, 5.415], [9.717, 3.883, 10.977], [2.027, 4.667, 6.484], [3.023, 6.903, 9.987], [7.589, 10.384, 13.504], [4.912, 2.458, 9.682], [0.05, 9.358, 8.785], [5.626, 3.877, 9.526], [1.216, 0.553, 12.411], [6.037, 0.874, 11.681], [1.742, 8.651, 11.586], [6.69, 4.342, 6.695], [7.545, 0.778, 5.071], [4.416, 7.71, 5.8], [2.776, 3.269, 6.075], [7.252, 1.227, 12.686], [5.593, 3.934, 7.838], [2.401, 5.958, 5.517], [9.656, 5.201, 7.346], [9.346, 6.672, 6.735], [8.373, 1.923, 11.76], [8.824, 0.057, 5.799], [4.983, 5.443, 12.001], [1.606, 7.387, 10.579], [0.713, 7.982, 9.382], [1.202, 10.078, 5.892], [2.55, 5.073, 7.973], [4.798, 6.534, 8.116], [0.891, 6.026, 11.116], [4.84, 4.998, 10.419], [6.364, 1.635, 5.828], [7.071, 3.869, 10.304], [6.475, 1.238, 7.41], [8.438, 3.001, 10.555], [3.366, 1.736, 6.182], [7.773, 1.135, 8.394], [0.888, 9.844, 7.483], [2.425, 5.391, 17.86], [8.456, 7.984, 7.06], [6.737, 3.186, 5.583], [5.305, 4.139, 12.898], [7.371, 0.1, 9.546], [1.851, 8.677, 5.299], [4.093, 10.076, 14.9], [4.276, 2.039, 22.503], [6.119, 3.722, 15.962], [7.977, 3.329, 18.6], [0.538, 8.177, 18.902], [2.524, 0.89, 22.927], [4.864, 6.136, 15.458], [9.359, 7.262, 18.474], [2.522, 9.956, 21.4], [6.028, 9.955, 21.398], [6.186, 7.239, 18.091], [4.275, 3.292, 20.922], [3.862, 9.302, 16.994], [6.027, 8.582, 22.868], [9.525, 8.581, 22.88], [7.786, 8.544, 20.917], [6.37, 1.961, 18.681], [2.523, 6.143, 22.929], [5.873, 9.596, 19.229], [4.275, 0.567, 21.112], [9.523, 4.701, 21.404], [7.775, 5.82, 21.109], [6.026, 0.89, 22.926], [3.74, 4.212, 17.402], [9.522, 0.482, 17.581], [4.275, 7.289, 22.5], [5.436, 5.461, 17.175], [0.767, 8.543, 20.917], [7.777, 3.294, 20.92], [9.572, 9.704, 19.286], [9.6, 4.398, 19.367], [1.562, 6.938, 17.594], [0.774, 0.57, 21.111], [2.522, 4.703, 21.407], [4.274, 5.817, 21.114], [0.696, 3.149, 18.799], [0.726, 1.592, 17.346], [6.026, 3.331, 22.874], [2.464, 2.065, 19.087], [7.777, 0.57, 21.108], [0.192, 3.064, 14.911], [9.429, 1.904, 19.011], [0.774, 3.292, 20.924], [2.521, 8.582, 22.868], [6.025, 6.142, 22.927], [7.777, 2.037, 22.502], [6.025, 4.704, 21.404], [9.898, 4.669, 15.678], [4.276, 8.542, 20.917], [1.121, 4.491, 17.166], [6.968, 2.304, 13.895], [0.954, 8.07, 15.74], [8.489, 4.516, 17.037], [10.086, 9.422, 15.208], [3.804, 6.431, 18.144], [7.776, 7.289, 22.5], [9.766, 9.258, 12.153], [9.521, 3.329, 22.878], [2.418, 0.472, 17.691], [4.421, 2.864, 18.843], [0.772, 7.29, 22.501], [5.73, 0.495, 15.839], [9.522, 6.138, 22.929], [9.525, 9.951, 21.402], [9.525, 0.886, 22.929], [0.772, 5.818, 21.113], [4.291, 8.344, 18.661], [8.264, 1.855, 16.753], [5.147, 8.565, 14.044], [7.745, 8.334, 18.785], [2.525, 3.332, 22.879], [0.774, 2.036, 22.506], [8.822, 6.301, 11.101], [2.231, 4.717, 19.345], [4.298, 1.136, 17.844], [6.805, 1.968, 15.691], [6.026, 4.422, 19.036], [6.435, 8.311, 12.793], [2.547, 9.472, 19.254], [6.261, 8.804, 11.104], [8.164, 6.174, 12.748], [0.123, 6.43, 15.146], [1.647, 2.138, 14.559], [3.742, 0.311, 13.1], [6.528, 4.173, 14.187], [0.768, 9.469, 17.369], [6.054, 0.344, 17.772], [3.984, 7.086, 14.18], [2.526, 0.84, 15.57], [9.03, 9.279, 13.77], [8.249, 4.916, 14.111], [7.983, 7.765, 13.673]]}, "structure_after_r2SCAN": {"cell_angstrom": [10.5, 10.5, 28.0], "elements": "O Si Si O O Si Si O O Si O O Si O O O O O Si O O O O O O O O O Si O O Si O O O Si Si O O O Si O O O Si O O Si O O Si Si Si O Si O O O O Si O O Si Si Si O Si Si O O O O Hf Hf O Hf Hf O O O Hf Hf O O O O O O O O O O Hf O O O Hf Hf Hf O O O O O O Hf O Hf O O O O O O O O O Hf Hf Hf O O O Hf O O O Hf O O Hf Hf Hf O O Hf O O Hf O O Hf O Hf O O O Ga O Ga O O Ga O Ga O Ga O Ga Ga O Ga O O", "tags": "10001011111010010011000010101010111011110000100001011100011010100010011012111211221212221212222112122111222112121122222121111112121121222211112211111111111111111111", "positions_angstrom": [[0.118, 10.376, 10.03], [2.773, 7.508, 5.952], [5.548, 6.995, 6.756], [3.584, 1.217, 7.697], [2.823, 1.286, 10.505], [3.217, 6.475, 8.462], [9.905, 5.412, 10.499], [5.856, 6.129, 12.055], [4.675, 10.221, 9.496], [6.044, 10.098, 10.355], [8.486, 2.359, 9.124], [2.497, 7.604, 7.552], [2.581, 1.184, 12.116], [8.548, 8.969, 5.794], [0.393, 4.509, 6.531], [2.137, 7.771, 14.568], [6.854, 7.806, 7.268], [10.115, 5.268, 8.894], [3.943, 1.143, 9.284], [3.269, 5.97, 12.373], [9.142, 8.653, 8.364], [6.147, 5.694, 5.995], [2.276, 0.732, 5.565], [8.913, 0.657, 7.331], [2.307, 2.445, 13.094], [10.33, 0.14, 5.187], [6.993, 9.308, 17.116], [8.212, 4.478, 7.238], [0.398, 9.758, 11.531], [4.796, 1.503, 5.415], [9.592, 3.884, 10.993], [2.027, 4.667, 6.484], [2.979, 6.93, 9.984], [7.525, 10.544, 13.646], [5.021, 2.276, 9.656], [0.05, 9.358, 8.785], [5.54, 3.771, 9.468], [1.01, 0.526, 12.374], [5.926, 0.609, 11.632], [1.594, 8.618, 11.628], [6.69, 4.342, 6.695], [7.545, 0.778, 5.071], [4.416, 7.71, 5.8], [2.776, 3.269, 6.075], [7.039, 1.188, 12.636], [5.593, 3.934, 7.838], [2.401, 5.958, 5.517], [9.656, 5.201, 7.346], [9.346, 6.672, 6.735], [8.149, 1.957, 11.759], [8.824, 0.057, 5.799], [4.534, 5.156, 11.782], [1.544, 7.358, 10.587], [0.711, 7.99, 9.372], [1.202, 10.078, 5.892], [2.55, 5.073, 7.973], [4.798, 6.534, 8.116], [0.769, 6.033, 11.112], [4.49, 4.771, 10.195], [6.364, 1.635, 5.828], [6.939, 3.927, 10.319], [6.475, 1.238, 7.41], [8.292, 3.032, 10.573], [3.366, 1.736, 6.182], [7.773, 1.135, 8.394], [0.888, 9.844, 7.483], [1.707, 4.889, 17.513], [8.456, 7.984, 7.06], [6.737, 3.186, 5.583], [4.834, 3.857, 12.653], [7.339, 0.051, 9.498], [1.851, 8.677, 5.299], [3.501, 9.681, 14.642], [3.532, 1.511, 22.17], [5.493, 3.299, 15.885], [7.293, 2.769, 18.228], [-0.208, 7.649, 18.584], [1.781, 0.362, 22.594], [4.633, 5.612, 15.054], [8.616, 6.752, 18.127], [1.779, 9.428, 21.067], [5.284, 9.427, 21.065], [5.453, 6.739, 17.854], [3.532, 2.764, 20.588], [3.229, 8.846, 16.704], [5.284, 8.054, 22.535], [8.782, 8.053, 22.546], [7.043, 8.016, 20.583], [5.629, 1.472, 18.433], [1.779, 5.615, 22.595], [5.162, 9.128, 18.91], [3.532, 0.039, 20.779], [8.779, 4.173, 21.071], [7.031, 5.292, 20.775], [5.283, 0.362, 22.593], [3.032, 3.747, 17.069], [8.83, -0.071, 17.194], [3.531, 6.761, 22.167], [4.741, 4.974, 16.984], [0.023, 8.015, 20.583], [7.034, 2.766, 20.586], [8.832, 9.183, 18.944], [8.867, 3.883, 19.043], [0.815, 6.419, 17.275], [0.031, 0.042, 20.778], [1.778, 4.174, 21.073], [3.53, 5.289, 20.78], [-0.047, 2.65, 18.431], [0.007, 1.079, 16.984], [5.283, 2.803, 22.541], [1.734, 1.584, 18.732], [7.034, 0.042, 20.775], [-0.464, 2.565, 14.472], [8.743, 1.378, 18.669], [0.03, 2.764, 20.591], [1.777, 8.054, 22.535], [5.281, 5.614, 22.594], [7.034, 1.509, 22.168], [5.281, 4.175, 21.07], [9.297, 4.184, 15.267], [3.532, 8.014, 20.583], [0.453, 3.979, 16.801], [6.431, 2.238, 13.723], [0.36, 7.579, 15.453], [8.007, 3.868, 16.671], [9.494, 8.99, 15.072], [3.066, 5.983, 17.727], [7.033, 6.761, 22.166], [9.562, 9.158, 12.092], [8.777, 2.801, 22.545], [1.706, -0.015, 17.354], [3.687, 2.363, 18.509], [0.028, 6.762, 22.168], [5.08, 0.108, 15.534], [8.778, 5.61, 22.595], [8.782, 9.423, 21.068], [8.781, 0.358, 22.596], [0.029, 5.29, 20.779], [3.579, 7.883, 18.366], [7.501, 1.309, 16.54], [4.592, 8.201, 13.746], [7.03, 7.848, 18.458], [1.781, 2.804, 22.546], [0.03, 1.508, 22.173], [8.668, 6.251, 11.095], [1.514, 4.242, 19.008], [3.59, 0.66, 17.508], [6.16, 1.581, 15.369], [5.295, 3.946, 18.734], [5.855, 7.962, 12.476], [1.86, 8.984, 18.948], [6.207, 8.612, 10.885], [7.711, 5.965, 12.581], [-0.462, 5.985, 14.776], [1.012, 1.643, 14.151], [3.516, 0.133, 12.92], [5.818, 4.083, 14.154], [0.13, 8.948, 17.127], [5.377, -0.109, 17.449], [3.533, 6.664, 14.001], [1.835, 0.3, 15.23], [8.544, 9.061, 13.545], [7.622, 4.707, 13.931], [7.433, 7.619, 13.408]]}, "run_times": ["melt and quench of 2 cells with the learned potential PET-MAD, 64 runs (164 atoms): 2,658 to 6,344 s each on 4 vCPUs (AMD EPYC, Intel Xeon).", "r²SCAN relaxation, 128 runs (164 atoms): 89 to 1,094 s each on 16 vCPUs (AMD EPYC, Intel Xeon).", "HSE06 single point, 4 runs (164 atoms): 358 to 728 s each on 16 vCPUs (AMD EPYC, Intel Xeon)."]}